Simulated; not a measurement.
{"formula": "Ca2ZnMoN4", "space_group": "Pmn2_1", "property": "electronic permittivity and Born charges", "method": {"name": "HSE06 perturbation theory, with the ions held, on the structure from r²SCAN", "program": "dft", "known_error": "In our tests of HSE06 on 19 crystals without moments, the electronic permittivity was typically 2% from the measured one, and at worst 35% too low."}, "notes": ["The indices and the reflectance, at normal incidence, hold well below the gap and above the vibrations, and the polarisability is by Clausius and Mossotti's relation. A single permittivity is a mean over directions, and the single index and the reflectance follow from the mean electronic permittivity. The principal indices are listed lowest first, and the birefringence is their spread.", "Tensors have x along a and y in the plane of a and b, and a Born tensor is that of the atom at its site's listed position, with a row for each direction of the field. An element's sites are numbered in the structure's order.", "The structure's stability wasn't tested in HSE06.", "The remaining notes are on the crystal's structure and ground state.", "The gap in r²SCAN is typically 20 to 30% too narrow, by our tests."], "caution": "The crystal's structure or ground state is in some doubt; see the notes after the results.", "values": {"electronic_permittivity": 5.22, "refractive_index": 2.29, "principal_refractive_indices": [2.177, 2.288, 2.385], "birefringence": 0.208, "reflectance_below_the_gap": 0.153, "electronic_polarisability_Å3_per_formula_unit": 16.8, "electronic_permittivity_tensor": [[5.69, 0, 0], [0, 4.74, 0], [0, 0, 5.24]], "born_charges_e": [{"site": "Ca", "mean": 2.35, "tensor": [[2.01, 0.24, -0.09], [-0.21, 2.68, 0.13], [0.32, 0.35, 2.36]]}, {"site": "Zn", "mean": 2.28, "tensor": [[3.1, 0, 0], [0, 1.44, -0.2], [0, 0.62, 2.3]]}, {"site": "Mo", "mean": 3.61, "tensor": [[4.23, 0, 0], [0, 2.81, -0.2], [0, -0.7, 3.79]]}, {"site": "N1", "mean": -2.49, "tensor": [[-1.64, 0, 0], [0, -3.43, 0.83], [0, 1.57, -2.41]]}, {"site": "N2", "mean": -2.52, "tensor": [[-1.59, 0, 0], [0, -1.27, -0.27], [0, -0.31, -4.7]]}, {"site": "N3", "mean": -2.79, "tensor": [[-4.06, -1.4, -0.58], [-0.77, -2.46, -0.26], [-0.45, -0.3, -1.86]]}]}, "structure": {"cell": {"a": 6.979, "b": 6.316, "c": 5.451}, "sites": [["Ca", "4b", 0.2477, 0.1837, 0], ["Zn", "2a", 0, 0.3357, 0.4855], ["Mo", "2a", 0, 0.661, 0.9794], ["N", "2a", 0, 0.3984, 0.1231], ["N", "2a", 0, 0.6223, 0.6465], ["N", "4b", 0.2296, 0.8106, 0.0518]], "relaxed_in": "r²SCAN", "starting_structure": "a calculated one from the Alexandria database"}, "ground_state": {"method": "r²SCAN", "program": "dft", "energy_above_hull_meV_per_atom": 41, "magnetic_order": "none"}, "notes_on_the_results": {"notes": ["The remaining notes are on the crystal's structure and ground state.", "In a separate calculation of its elastic constants at 0 K, a strain lowered the structure's energy, so it came out mechanically unstable. These values are for it undistorted."]}, "run_times": {"this_property": ["HSE06 single point (16 atoms, 24 k-points): 28 s on 16 vCPUs (Intel Xeon).", "HSE06 DFPT permittivity and Born charges with their ground state (16 atoms, 24 k-points, further k-points of its own for the field's response): 86 s on 16 vCPUs (Intel Xeon).", "Together these used 30 vCPU-minutes."]}}